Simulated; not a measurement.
{"formula": "SrLaZn2", "space_group": "P4/mmm", "property": "Bader charges", "method": {"name": "r²SCAN, with Bader's analysis of the density", "program": "our DFT code", "known_error": "In our tests on over 100 crystals, our DFT code's and VASP's mean charges of an element differed by 0.01 e in the median, and by about 0.3 e at most, in perchlorates, where our DFT code's match a calculation with all the electrons."}, "notes": ["A Bader charge is not an oxidation state: in a salt it's usually smaller, and in an alloy it also counts how the atoms share the space.", "Our own script averages the atoms' charges, and gives any maximum of the density on a bond between two like atoms of a non-metal or metalloid to those atoms.", "Electrons between the atoms, as in an electride, count as an atom's unless the density has a maximum there."], "values": {"mean_charges_e": {"Sr": 1.24, "La": 1.15, "Zn": -1.2}, "mean_basin_volumes_Å3": {"Sr": 20.7, "La": 27.1, "Zn": 31.4}}, "structure": {"cell": {"a": 5.409, "c": 3.785}, "sites": [["Sr", "1a", 0, 0, 0], ["La", "1c", 0.5, 0.5, 0], ["Zn", "2e", 0, 0.5, 0.5]], "relaxed_in": "r²SCAN", "starting_structure": "a calculated one from the Alexandria database"}, "ground_state": {"method": "r²SCAN", "program": "our DFT code", "energy_above_hull_meV_per_atom": 55, "magnetic_order": "none"}, "run_times": {"this_property": ["Our DFT code, r²SCAN single point with Bader charges (4 atoms, 1,944 k-points): 20 s on 4 vCPUs (AMD EPYC)."]}}